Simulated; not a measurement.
{"material": "amorphous SiO₂/largely crystalline HfO₂ with an oxide layer of 75% In and 25% Ta", "family": "dipole layers between amorphous silica and largely crystalline hafnia", "design": {"dopant": "Ta", "codopant": "In", "share": 75}, "added_cations_1e14_per_cm2": {"In": 5.44, "Ta": 1.81}, "method": "Learned potentials made this structure. NEP89 quenched the two films, and PET-MAD relaxed them, and then, with every mass set to 25 u, melted the middle of the stack at 5000 K, held it at 3200 K for 4.5 ps, cooled it to 1400 K in 9 ps and then to 100 K, and relaxed it. r²SCAN at 500 eV (PAW, Γ point, dipole correction) then relaxed it for up to 12 steps, towards 0.12 eV/Å. Atoms tagged 0 stayed where the potentials put them, and those tagged 2 moved as one body. The undoped stacks' and crystalline oxides' values were calculated beforehand in the DFT code, with the same PAW files. A threshold shift is the vacuum step of a blank, which is the same stack with a layer of HfO₂, less this stack's.", "check_against_measurements": "This method missed its check: for six elements, differences between mean shifts were 0.32 V off, where 0.25 was allowed and predicting no change gives 0.44. That supports a large change's direction, and not its size. The other quantities are unchecked. No measured shift was compared for In.", "limits": "There is no silicon channel, gate metal or fixed charge, and the layer was put at the interface by hand. The potentials have no explicit long-range electrostatics. PET-MAD's energies favour large dipoles more than r²SCAN's do, so it probably exaggerates differences between layers. The slab's free faces can set its gap. The melt's height is fixed by an assumed volume for each oxide, which the added thickness mostly repeats.", "note": "This is one small glass. Its step scatters from glass to glass by 0.6 to 1.2 V, depending on the layer, so only the mean of many is a prediction. A state's shares are as the DFT code divides it among the atoms, and another division would give other shares.", "zero_of_the_shifts": "The blank only adds HfO₂ to HfO₂, which should shift nothing, yet its vacuum step lies 0.26 ± 0.05 V from that of the stack with no layer, for an unknown cause. So the zero of these shifts is unsure by about that much, and those from the blank were mostly more negative than the measured ones. This layer's mean shift is negative from the blank and positive from the stack with no layer, so the calculation doesn't show which way it moves a threshold.", "threshold_shift_of_all_cells_V": {"mean": -0.159, "standard_error": 0.066, "cells": 127, "mean_from_the_stack_with_no_layer": 0.106}, "r2SCAN": {"vacuum_step_hafnia_less_silica_eV": -1.329, "slab_gap_eV": 3.097, "highest_filled_state_shares": {"O": 0.96, "Si": 0.0, "Hf": 0.04, "In": 0.0, "Ta": 0.0}, "lowest_empty_state_shares": {"O": 0.53, "Si": 0.03, "Hf": 0.03, "In": 0.35, "Ta": 0.06}, "threshold_shift_V": -0.036, "largest_force_left_eV_per_angstrom": 0.103, "dopants": {"In": {"effective_coordination_number": 5.12, "oxygen_bond_angstrom": 2.168, "share_of_its_oxygens_on_Si": 0.38, "share_of_its_oxygens_on_Hf": 0.58}, "Ta": {"effective_coordination_number": 4.91, "oxygen_bond_angstrom": 1.941, "share_of_its_oxygens_on_Si": 0.09, "share_of_its_oxygens_on_Hf": 0.45}}, "Si_O_Si_bridges": 42, "oxygens_on_one_Si": 12, "O_O_bonds": 0}, "structure_from_the_learned_potentials": {"cell_angstrom": [10.5, 10.5, 29.0], "elements": "O O O O O Si Si O Si Si Si Si O O O O O O Si O O O Si O Si Si O Si Si O O O O O O Si O O O O Si O O O O Si Si Si O O O Si Si Si O O O O O O O Si O O O Si O O Si Si O O Hf O O O Hf Hf O O O O Hf O O Hf O O Hf O Hf O O O Hf O O O O O Hf Hf O O O O O O O Hf O O O O O O O Hf Hf Hf Hf O O O O O Hf O O Hf Hf O O Hf Hf O O Hf Hf O Hf Hf O O In In O O O O O O Ta Ta O O O In O In In O O In O O", "tags": "0001110111010010110000111011001110100011000101001010110000100111100011111221121121211121112222111222211222222112111211222111222222121121121112211111111111111111111111", "positions_angstrom": [[0.65, 7.372, 8.621], [7.923, 1.244, 8.85], [8.606, 9.774, 5.836], [10.034, 5.351, 11.669], [2.794, 9.839, 11.026], [6.66, 6.549, 9.976], [7.054, 9.508, 6.279], [6.462, 7.885, 10.955], [7.97, 2.853, 9.207], [5.902, 7.831, 12.491], [3.577, 5.791, 7.212], [2.751, 3.458, 11.461], [9.646, 9.429, 8.144], [1.666, 3.479, 5.284], [9.157, 7.54, 10.195], [0.365, 2.667, 7.383], [8.777, 7.432, 12.778], [2.829, 7.327, 10.567], [6.63, 6.561, 7.015], [2.725, 1.775, 6.906], [2.504, 6.864, 6.612], [7.392, 6.573, 8.459], [10.154, 3.747, 11.398], [1.204, 3.551, 10.946], [1.762, 7.841, 14.655], [6.426, 0.661, 8.587], [5.649, 0.757, 10.021], [8.947, 6.539, 11.464], [10.016, 9.482, 6.576], [9.395, 3.806, 5.512], [9.158, 3.212, 10.238], [7.641, 5.674, 10.934], [3.865, 2.569, 10.643], [0.58, 0.2, 6.393], [2.036, 9.149, 15.674], [1.262, 1.297, 7.396], [8.175, 3.65, 7.825], [7.003, 2.709, 5.585], [0.176, 7.53, 15.036], [5.142, 6.013, 9.88], [0.353, 3.848, 6.236], [1.536, 0.612, 8.824], [5.041, 6.431, 7.303], [6.492, 3.194, 9.843], [3.737, 4.37, 6.466], [2.925, 8.405, 11.781], [5.783, 1.675, 5.895], [3.136, 2.977, 5.901], [9.703, 2.95, 12.817], [4.432, 2.27, 5.168], [0.935, 1.109, 11.422], [7.929, 3.869, 6.238], [3.529, 5.951, 10.086], [1.459, 0.045, 10.376], [6.676, 9.743, 7.852], [6.801, 7.912, 6.11], [5.627, 1.62, 7.529], [6.175, 0.134, 5.453], [4.347, 8.196, 12.492], [0.434, 5.36, 6.853], [0.163, 8.031, 6.159], [10.164, 8.425, 9.322], [0.388, 9.329, 10.418], [6.517, 9.026, 13.433], [1.904, 8.193, 13.065], [0.928, 6.899, 7.066], [2.892, 5.455, 8.643], [7.207, 5.324, 6.128], [5.479, 2.248, 10.745], [6.155, 5.701, 14.703], [3.303, 4.966, 11.336], [0.214, 3.996, 16.243], [7.093, 4.12, 17.26], [1.616, 0.192, 21.82], [10.36, 8.297, 23.83], [6.947, 6.698, 20.201], [6.908, 8.448, 17.008], [3.363, 1.609, 22.303], [2.668, 1.105, 17.566], [10.248, 1.399, 20.161], [6.864, 0.239, 23.774], [5.647, 2.919, 17.633], [10.361, 6.857, 22.306], [5.505, 9.629, 16.108], [3.057, 3.545, 16.656], [8.698, 5.733, 19.683], [5.112, 7.972, 22.016], [2.1, 9.514, 19.045], [1.57, 0.852, 19.537], [4.148, 0.395, 13.815], [5.112, 9.445, 23.404], [8.623, 5.444, 21.82], [3.362, 0.24, 23.776], [8.609, 7.97, 22.018], [1.543, 4.636, 19.793], [7.6, 9.652, 18.455], [0.147, 0.858, 17.155], [6.858, 8.298, 23.832], [5.112, 2.723, 22.012], [6.864, 5.488, 23.775], [5.113, 4.195, 23.403], [1.626, 7.614, 18.942], [10.36, 10.313, 14.279], [10.365, 5.488, 23.78], [3.363, 5.49, 23.778], [3.363, 8.3, 23.83], [8.624, 0.192, 21.82], [1.615, 5.442, 21.82], [10.365, 0.238, 23.778], [10.468, 9.557, 16.221], [9.99, 4.109, 19.812], [8.613, 2.721, 22.017], [3.158, 6.825, 20.197], [8.49, 9.042, 15.879], [5.29, 5.555, 17.751], [1.612, 7.97, 22.019], [4.866, 0.433, 18.499], [3.477, 5.627, 16.678], [3.361, 6.86, 22.305], [6.86, 6.859, 22.306], [1.613, 9.445, 23.405], [6.487, 6.855, 15.79], [8.554, 5.903, 17.63], [1.483, 2.86, 18.707], [5.117, 0.196, 21.819], [10.364, 3.048, 23.827], [8.613, 9.444, 23.405], [6.861, 3.049, 23.829], [1.615, 2.72, 22.016], [1.615, 4.194, 23.405], [8.624, 2.495, 19.47], [3.365, 3.048, 23.829], [5.481, 8.249, 18.738], [5.038, 6.378, 19.51], [6.862, 1.611, 22.304], [0.095, 6.651, 20.091], [7.002, 1.447, 20.155], [8.616, 4.194, 23.404], [6.14, 10.147, 19.657], [0.16, 8.052, 17.616], [3.95, 2.518, 18.459], [10.364, 1.607, 22.303], [5.114, 5.445, 21.818], [1.841, 1.85, 15.101], [3.587, 9.62, 17.292], [3.895, 2.802, 14.632], [3.544, 4.309, 19.446], [1.562, 5.638, 18.009], [2.648, 2.986, 13.006], [8.442, 2.711, 17.537], [2.554, 6.521, 15.156], [5.799, 2.046, 15.023], [5.778, 0.176, 14.471], [1.172, 2.48, 16.743], [7.651, 0.695, 13.87], [7.294, 4.484, 14.926], [4.742, 4.934, 15.1], [7.558, 2.762, 13.58], [3.258, 1.609, 20.223], [0.805, 1.491, 13.359], [10.359, 6.079, 16.556], [7.404, 4.201, 19.35], [5.963, 2.423, 12.278], [8.674, 9.248, 13.665], [6.085, 6.372, 13.225], [3.241, 7.485, 17.605]]}, "structure_after_r2SCAN": {"cell_angstrom": [10.5, 10.5, 29.0], "elements": "O O O O O Si Si O Si Si Si Si O O O O O O Si O O O Si O Si Si O Si Si O O O O O O Si O O O O Si O O O O Si Si Si O O O Si Si Si O O O O O O O Si O O O Si O O Si Si O O Hf O O O Hf Hf O O O O Hf O O Hf O O Hf O Hf O O O Hf O O O O O Hf Hf O O O O O O O Hf O O O O O O O Hf Hf Hf Hf O O O O O Hf O O Hf Hf O O Hf Hf O O Hf Hf O Hf Hf O O In In O O O O O O Ta Ta O O O In O In In O O In O O", "tags": "0001110111010010110000111011001110100011000101001010110000100111100011111221121121211121112222111222211222222112111211222111222222121121121112211111111111111111111111", "positions_angstrom": [[0.65, 7.372, 8.621], [7.923, 1.244, 8.85], [8.606, 9.774, 5.836], [10.169, 5.382, 11.437], [2.826, 10.016, 10.998], [6.685, 6.488, 9.944], [7.054, 9.508, 6.279], [6.472, 7.9, 10.758], [8.004, 2.843, 9.185], [5.991, 7.917, 12.309], [3.577, 5.791, 7.212], [2.791, 3.594, 11.333], [9.646, 9.429, 8.144], [1.666, 3.479, 5.284], [9.127, 7.595, 10.156], [0.365, 2.667, 7.383], [8.875, 7.328, 12.721], [3.121, 7.526, 10.349], [6.63, 6.561, 7.015], [2.725, 1.775, 6.906], [2.504, 6.864, 6.612], [7.392, 6.573, 8.459], [10.255, 3.771, 11.254], [1.279, 3.532, 10.759], [1.981, 7.779, 14.389], [6.426, 0.661, 8.587], [5.65, 0.827, 10.026], [9.019, 6.513, 11.363], [10.016, 9.482, 6.576], [9.395, 3.806, 5.512], [9.208, 3.185, 10.181], [7.702, 5.646, 10.888], [3.92, 2.782, 10.472], [0.58, 0.2, 6.393], [2.286, 9.084, 15.384], [1.262, 1.297, 7.396], [8.175, 3.65, 7.825], [7.003, 2.709, 5.585], [0.4, 7.494, 14.753], [5.202, 5.858, 9.877], [0.353, 3.848, 6.236], [1.536, 0.612, 8.824], [5.041, 6.431, 7.303], [6.558, 3.238, 9.827], [3.737, 4.37, 6.466], [3.08, 8.539, 11.618], [5.783, 1.675, 5.895], [3.136, 2.977, 5.901], [9.836, 3.062, 12.71], [4.432, 2.27, 5.168], [0.732, 1.126, 11.288], [7.929, 3.869, 6.238], [3.594, 6.015, 10.028], [1.429, 0.07, 10.35], [6.676, 9.743, 7.852], [6.801, 7.912, 6.11], [5.627, 1.62, 7.529], [6.175, 0.134, 5.453], [4.482, 8.432, 12.389], [0.434, 5.36, 6.853], [0.163, 8.031, 6.159], [10.181, 8.435, 9.31], [0.475, 9.264, 10.413], [6.752, 9.05, 13.194], [2.036, 8.142, 12.804], [0.928, 6.899, 7.066], [2.892, 5.455, 8.643], [7.207, 5.324, 6.128], [5.483, 2.35, 10.679], [6.364, 5.723, 14.371], [3.194, 5.153, 11.322], [0.52, 3.907, 15.859], [7.389, 4.078, 16.86], [1.957, 0.144, 21.393], [10.701, 8.249, 23.403], [7.276, 6.63, 19.775], [7.218, 8.348, 16.747], [3.704, 1.56, 21.876], [3.013, 1.037, 17.188], [10.581, 1.372, 19.761], [7.206, 0.191, 23.348], [5.958, 2.912, 17.309], [10.702, 6.809, 21.879], [5.842, 9.585, 15.824], [3.363, 3.448, 16.244], [9.026, 5.67, 19.267], [5.453, 7.924, 21.589], [2.449, 9.452, 18.666], [1.88, 0.792, 19.123], [4.457, 0.535, 13.684], [5.454, 9.397, 22.978], [8.964, 5.395, 21.393], [3.703, 0.191, 23.349], [8.95, 7.921, 21.591], [1.855, 4.597, 19.392], [7.935, 9.58, 18.163], [0.494, 0.795, 16.993], [7.2, 8.25, 23.406], [5.453, 2.675, 21.586], [7.205, 5.44, 23.348], [5.454, 4.146, 22.976], [1.946, 7.568, 18.552], [10.574, 10.297, 14.066], [10.706, 5.44, 23.353], [3.704, 5.442, 23.351], [3.704, 8.251, 23.404], [8.965, 0.144, 21.393], [1.956, 5.394, 21.394], [10.706, 0.189, 23.351], [10.727, 9.537, 15.978], [10.327, 4.05, 19.34], [8.954, 2.672, 21.591], [3.475, 6.775, 19.796], [8.744, 9.043, 15.602], [5.657, 5.541, 17.35], [1.953, 7.922, 21.592], [5.205, 0.399, 18.113], [3.768, 5.552, 16.339], [3.702, 6.811, 21.878], [7.201, 6.811, 21.879], [1.954, 9.396, 22.978], [6.703, 6.886, 15.422], [8.819, 5.893, 17.22], [1.876, 2.818, 18.341], [5.458, 0.148, 21.393], [10.706, 3.0, 23.4], [8.954, 9.395, 22.978], [7.202, 3.001, 23.402], [1.956, 2.672, 21.589], [1.956, 4.146, 22.978], [8.954, 2.422, 19.017], [3.706, 3.0, 23.402], [5.769, 8.211, 18.395], [5.35, 6.28, 19.128], [7.203, 1.562, 21.877], [0.441, 6.561, 19.689], [7.335, 1.404, 19.741], [8.957, 4.146, 22.978], [6.435, 10.102, 19.304], [0.424, 8.002, 17.309], [4.264, 2.455, 18.072], [10.705, 1.559, 21.876], [5.455, 5.396, 21.392], [2.094, 1.653, 14.819], [3.909, 9.56, 16.925], [4.263, 2.724, 14.219], [3.888, 4.339, 18.962], [1.858, 5.59, 17.597], [2.737, 3.034, 12.842], [8.734, 2.647, 17.087], [2.781, 6.448, 14.841], [6.23, 2.043, 14.834], [6.118, 0.186, 14.252], [1.502, 2.418, 16.398], [7.904, 0.702, 13.447], [7.544, 4.554, 14.566], [5.001, 4.874, 14.758], [7.735, 2.786, 13.336], [3.583, 1.56, 19.82], [0.887, 1.555, 13.2], [10.659, 5.981, 16.181], [7.763, 4.129, 18.942], [5.887, 2.603, 12.243], [8.926, 9.225, 13.419], [6.111, 6.42, 12.934], [3.569, 7.418, 17.232]]}, "run_times": ["melt and quench of 2 cells with the learned potential PET-MAD, 64 runs (166 atoms): 2,047 to 6,101 s each on 4 vCPUs (AMD EPYC, Intel Xeon).", "r²SCAN relaxation, 128 runs (166 atoms): 127 to 1,337 s each on 16 vCPUs (AMD EPYC, Intel Xeon).", "HSE06 single point, 4 runs (166 atoms): 655 to 1,292 s each on 16 vCPUs (AMD EPYC, Intel Xeon)."]}